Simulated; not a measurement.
{"material": "amorphous Hf₀.₉Nb₀.₁O₂.₀₅ on 4H-SiC", "family": "amorphous insulators on GaN and silicon carbide", "design": {"channel": "4H-SiC", "host": "Hf", "guest": "Nb", "share": 0.1, "nitrogen": 0}, "what": "one cell of amorphous Hf₀.₉Nb₀.₁O₂.₀₅", "formula": "Hf32Nb4O74", "method": "Quenched from the melt with the learned potential PET-MAD, which also gave the vibrations, and relaxed with its cell in r²SCAN (our DFT code). The gap with vibrations is from one snapshot, so its difference from the gap at rest is noisy. A gap is at Γ. It passes over one filled level for every 20 anions, and up to as many empty ones that are spread over fewer than ten atoms. The optical permittivity is from r²SCAN in VASP.", "check_against_measurements": {"summary": "Barriers for holes were compared with 18 photoemission values from three groups, mostly of simple oxides on GaN. A change of insulator within one group's values was 0.63 eV off, against 1.03 eV for predicting no change, but among the metal oxides alone it was hardly better than predicting no change. Barriers for electrons failed the same check (1.6 eV off, no better than no change), and oxynitrides, the interface's own dipole and the other properties are unchecked.", "properties": {"barrier for holes": {"bar": "missed, with an error in a change of 0.63 eV, where 0.5 was allowed and predicting no change gives 1.03", "least_change_taken_as_resolved": "0.65 eV"}}, "failed": {"barrier for electrons": "an error in a change of 1.63 eV, against a bar of 0.50 and 1.60 for predicting no change"}}, "known_limit": "Against 12 measured cases on GaN and SiC, ten of this method's conduction edges were within about 0.8 eV, as often high as low. MgO's was about 3 eV too low, and that of an oxide of Al and Ti 1.5 eV too high. So a change in the barrier for electrons between insulators was no better than predicting none.", "caveats": ["By our own rule, a cell is partly crystallised if its cations' strongest Bragg peak is over half a perfect crystal's. Glassy ones have 0.15 to 0.4 of it, and some lie between.", "The hybrid's gaps of these glasses can miss those of real films by about 2 eV either way. Silica's is 9.9 eV against a measured 8.9 (Afanas'ev and Stesmans, 2000), and MgO's barriers on GaN are 2.3 eV for holes and 0.1 for electrons, against a measured 1.2 and 2.8 (Supardan and colleagues, 2019)."], "quench_ps": 13.8, "partly_crystallised": false, "density_g_cm3": 8.091, "optical_permittivity_zz": 4.014, "gap_ev": {"r2scan": 4.271, "hse06": 5.394, "dielectric_dependent_pbe0": 6.158, "dielectric_dependent_pbe0_with_vibrations": 5.682}, "cations": {"Hf": {"anions_around": 6.406, "median_bond_angstrom": 2.106}, "Nb": {"anions_around": 5.75, "median_bond_angstrom": 1.962}}, "largest_force_left_ev_angstrom": 0.038, "structure_from_learned_potential": {"lattice_angstrom": [[11.448, 0.0, 0.0], [0.0, 11.448, 0.0], [0.0, 0.0, 11.448]], "sites_fractional": [["O", 0.7779, 0.4911, 0.7883], ["Hf", 0.5633, 0.6664, 0.4796], ["O", 0.119, 0.672, 0.3045], ["O", 0.0668, 0.3495, 0.9679], ["Hf", 0.0822, 0.9286, 0.2547], ["O", 0.1101, 0.6538, 0.5605], ["Hf", 0.4827, 0.1249, 0.3653], ["O", 0.1741, 0.972, 0.8398], ["O", 0.5455, 0.9738, 0.2925], ["Hf", 0.3153, 0.3192, 0.2126], ["O", 0.3278, 0.597, 0.0555], ["O", 0.6142, 0.8335, 0.5129], ["O", 0.1824, 0.1783, 0.445], ["Hf", 0.5425, 0.4221, 0.3659], ["O", 0.2454, 0.4866, 0.5923], ["O", 0.3864, 0.8842, 0.8851], ["O", 0.7355, 0.2347, 0.0079], ["Hf", 0.0333, 0.7195, 0.9543], ["Hf", 0.9998, 0.2878, 0.6449], ["O", 0.9988, 0.4683, 0.6862], ["O", 0.1467, 0.2492, 0.1994], ["Hf", 0.4043, 0.8519, 0.2968], ["Hf", 0.6853, 0.4529, 0.6534], ["O", 0.0226, 0.8076, 0.1307], ["Hf", 0.4491, 0.9225, 0.5609], ["O", 0.4125, 0.2973, 0.4103], ["O", 0.0188, 0.9104, 0.6166], ["O", 0.0181, 0.0712, 0.3331], ["Hf", 0.5228, 0.0033, 0.8674], ["Hf", 0.476, 0.614, 0.1533], ["O", 0.807, 0.6177, 0.2591], ["O", 0.871, 0.6689, 0.0458], ["O", 0.4498, 0.5131, 0.4936], ["O", 0.9304, 0.8336, 0.3342], ["O", 0.2323, 0.4208, 0.3434], ["Nb", 0.1291, 0.5648, 0.7069], ["O", 0.754, 0.8589, 0.1592], ["Nb", 0.7709, 0.2462, 0.1643], ["O", 0.0415, 0.5563, 0.8714], ["Hf", 0.7821, 0.1292, 0.8745], ["O", 0.301, 0.9375, 0.6462], ["Hf", 0.0721, 0.1885, 0.0403], ["Hf", 0.9878, 0.7728, 0.4982], ["O", 0.1955, 0.7984, 0.9905], ["O", 0.6234, 0.149, 0.7991], ["O", 0.8246, 0.0107, 0.7438], ["O", 0.6638, 0.2735, 0.6081], ["Hf", 0.2736, 0.8225, 0.7718], ["Hf", 0.7572, 0.5381, 0.1014], ["O", 0.2262, 0.1464, 0.9537], ["O", 0.4203, 0.7733, 0.4557], ["O", 0.2569, 0.8833, 0.1978], ["O", 0.1206, 0.0249, 0.1068], ["Hf", 0.2312, 0.1583, 0.7754], ["O", 0.8475, 0.4214, 0.0231], ["O", 0.1414, 0.3058, 0.7513], ["O", 0.6932, 0.1111, 0.195], ["O", 0.6762, 0.9985, 0.9621], ["O", 0.8412, 0.3711, 0.5476], ["O", 0.4075, 0.1198, 0.8026], ["O", 0.6066, 0.5798, 0.0441], ["O", 0.9952, 0.4345, 0.301], ["O", 0.333, 0.2471, 0.6432], ["Hf", 0.9979, 0.9726, 0.7869], ["O", 0.8351, 0.7878, 0.5773], ["O", 0.267, 0.5196, 0.8081], ["Hf", 0.106, 0.5363, 0.405], ["Hf", 0.8393, 0.4688, 0.3812], ["Hf", 0.5066, 0.2165, 0.683], ["O", 0.6805, 0.5016, 0.4693], ["O", 0.1254, 0.7223, 0.7775], ["O", 0.3692, 0.9912, 0.4123], ["O", 0.4558, 0.4378, 0.216], ["O", 0.5708, 0.9246, 0.7123], ["O", 0.8471, 0.274, 0.347], ["Hf", 0.2127, 0.6997, 0.1536], ["Hf", 0.2012, 0.4769, 0.9725], ["Hf", 0.2623, 0.3274, 0.5029], ["O", 0.7162, 0.4078, 0.2292], ["O", 0.8802, 0.269, 0.7817], ["O", 0.5054, 0.0964, 0.5504], ["O", 0.9299, 0.2112, 0.1551], ["O", 0.744, 0.0529, 0.5071], ["O", 0.5674, 0.606, 0.3135], ["O", 0.5115, 0.8003, 0.1557], ["O", 0.0878, 0.1129, 0.6759], ["O", 0.5832, 0.603, 0.6473], ["O", 0.1061, 0.5862, 0.0742], ["Hf", 0.0818, 0.0429, 0.5063], ["Hf", 0.6054, 0.9577, 0.1279], ["Hf", 0.7308, 0.9171, 0.6172], ["Nb", 0.7655, 0.213, 0.4871], ["O", 0.9602, 0.0983, 0.9202], ["O", 0.9352, 0.595, 0.4513], ["O", 0.1263, 0.8926, 0.4237], ["O", 0.296, 0.3606, 0.0496], ["O", 0.9405, 0.1658, 0.522], ["O", 0.0778, 0.3593, 0.4948], ["Hf", 0.4079, 0.5349, 0.6701], ["Hf", 0.2673, 0.9715, 0.0109], ["O", 0.3986, 0.1702, 0.2227], ["O", 0.6275, 0.2488, 0.3844], ["Hf", 0.9186, 0.4231, 0.8679], ["O", 0.9449, 0.8411, 0.8775], ["Hf", 0.0357, 0.2555, 0.3343], ["Nb", 0.8696, 0.7598, 0.1954], ["O", 0.4524, 0.0098, 0.0425], ["O", 0.3488, 0.6841, 0.2618], ["O", 0.5183, 0.3971, 0.717], ["O", 0.3692, 0.7014, 0.6911]]}, "structure_after_r2scan": {"lattice_angstrom": [[11.58, -0.053, 0.179], [-0.053, 11.283, 0.095], [0.179, 0.095, 11.419]], "sites_fractional": [["O", 0.7756, 0.4861, 0.7867], ["Hf", 0.5786, 0.6677, 0.4702], ["O", 0.1189, 0.679, 0.2985], ["O", 0.0727, 0.3451, 0.9467], ["Hf", 0.0838, 0.9247, 0.2562], ["O", 0.1041, 0.6489, 0.5584], ["Hf", 0.4676, 0.1246, 0.384], ["O", 0.1647, 0.968, 0.8409], ["O", 0.5359, 0.985, 0.2953], ["Hf", 0.3115, 0.3195, 0.2173], ["O", 0.3338, 0.5992, 0.0507], ["O", 0.614, 0.8393, 0.5125], ["O", 0.1769, 0.1801, 0.4477], ["Hf", 0.5417, 0.4211, 0.3644], ["O", 0.2555, 0.4974, 0.5927], ["O", 0.3841, 0.8879, 0.8953], ["O", 0.7356, 0.2403, 0.0008], ["Hf", 0.0314, 0.719, 0.9577], ["Hf", 0.9987, 0.2837, 0.6409], ["O", 0.0044, 0.4604, 0.6952], ["O", 0.1432, 0.2523, 0.195], ["Hf", 0.4013, 0.853, 0.3007], ["Hf", 0.6847, 0.4538, 0.6517], ["O", 0.0189, 0.8136, 0.1278], ["Hf", 0.4465, 0.9035, 0.5742], ["O", 0.4103, 0.3037, 0.4194], ["O", 0.0097, 0.9046, 0.6166], ["O", 0.0198, 0.0695, 0.3316], ["Hf", 0.5257, 0.003, 0.8729], ["Hf", 0.4766, 0.6142, 0.1516], ["O", 0.8071, 0.6197, 0.262], ["O", 0.8714, 0.6718, 0.0496], ["O", 0.4576, 0.5244, 0.492], ["O", 0.9284, 0.8331, 0.3368], ["O", 0.2303, 0.4193, 0.3471], ["Nb", 0.1306, 0.5666, 0.7062], ["O", 0.751, 0.8639, 0.1669], ["Nb", 0.7762, 0.2532, 0.156], ["O", 0.0376, 0.559, 0.8729], ["Hf", 0.7813, 0.1272, 0.8747], ["O", 0.3023, 0.9615, 0.6678], ["Hf", 0.0723, 0.1859, 0.0341], ["Hf", 0.98, 0.769, 0.5002], ["O", 0.1963, 0.7987, 0.9862], ["O", 0.6258, 0.1457, 0.7993], ["O", 0.8229, 0.0071, 0.745], ["O", 0.6671, 0.2718, 0.6124], ["Hf", 0.2708, 0.8276, 0.7859], ["Hf", 0.7545, 0.5429, 0.1053], ["O", 0.2253, 0.1449, 0.9408], ["O", 0.4304, 0.7657, 0.4521], ["O", 0.2588, 0.885, 0.1953], ["O", 0.1229, 0.0275, 0.1085], ["Hf", 0.2402, 0.1347, 0.7578], ["O", 0.8498, 0.4242, 0.0314], ["O", 0.1656, 0.2966, 0.6972], ["O", 0.6982, 0.1167, 0.1919], ["O", 0.6756, 0.9969, 0.9655], ["O", 0.8395, 0.3723, 0.5452], ["O", 0.4122, 0.1228, 0.8106], ["O", 0.6101, 0.5859, 0.0421], ["O", 0.9963, 0.4375, 0.2963], ["O", 0.3454, 0.2184, 0.6261], ["Hf", 0.992, 0.9698, 0.7875], ["O", 0.8261, 0.7798, 0.5795], ["O", 0.2692, 0.5278, 0.806], ["Hf", 0.1043, 0.5373, 0.3986], ["Hf", 0.84, 0.4685, 0.3791], ["Hf", 0.5092, 0.2121, 0.6829], ["O", 0.6811, 0.5016, 0.4665], ["O", 0.1282, 0.7231, 0.7732], ["O", 0.3642, 0.9809, 0.4298], ["O", 0.4556, 0.4362, 0.2155], ["O", 0.5709, 0.9126, 0.7232], ["O", 0.8465, 0.2747, 0.3437], ["Hf", 0.219, 0.6997, 0.1473], ["Hf", 0.2038, 0.475, 0.9712], ["Hf", 0.2532, 0.3264, 0.5206], ["O", 0.713, 0.4075, 0.2302], ["O", 0.8845, 0.2669, 0.7842], ["O", 0.5151, 0.0796, 0.5594], ["O", 0.9314, 0.2123, 0.1487], ["O", 0.7501, 0.0497, 0.509], ["O", 0.573, 0.6046, 0.3047], ["O", 0.5134, 0.8044, 0.1613], ["O", 0.0765, 0.1069, 0.6777], ["O", 0.5883, 0.6097, 0.6442], ["O", 0.111, 0.5832, 0.0748], ["Hf", 0.0751, 0.0411, 0.5055], ["Hf", 0.6051, 0.964, 0.1342], ["Hf", 0.7261, 0.9131, 0.6234], ["Nb", 0.7618, 0.2112, 0.4845], ["O", 0.9557, 0.0928, 0.9239], ["O", 0.9338, 0.5945, 0.4495], ["O", 0.1238, 0.8895, 0.4252], ["O", 0.2956, 0.361, 0.051], ["O", 0.9399, 0.168, 0.5165], ["O", 0.0733, 0.3666, 0.4926], ["Hf", 0.4138, 0.5496, 0.6653], ["Hf", 0.2718, 0.9788, 0.0165], ["O", 0.3816, 0.1653, 0.24], ["O", 0.6232, 0.2448, 0.3903], ["Hf", 0.9145, 0.424, 0.8676], ["O", 0.94, 0.8297, 0.8732], ["Hf", 0.0358, 0.2568, 0.334], ["Nb", 0.8679, 0.766, 0.1968], ["O", 0.4538, 0.0164, 0.0478], ["O", 0.3478, 0.6832, 0.2601], ["O", 0.5115, 0.3997, 0.7073], ["O", 0.3789, 0.7304, 0.6817]]}, "run_times": ["r²SCAN and HSE06 on the channel's crystal in our DFT code (8 atoms): 8 s on 16 vCPUs (Intel Xeon).", "melt, quench and vibrations of the glass with PET-MAD, 6 runs (110 atoms): 1,547 to 1,748 s each on 4 vCPUs (AMD EPYC).", "r²SCAN relaxation of the glass in our DFT code, 6 runs (110 atoms): 543 to 1,457 s each on 16 vCPUs (Intel Xeon).", "levels of the glass in our DFT code, once with HSE06 and twice with dielectric-dependent PBE0, 6 runs (110 atoms): 823 to 1,585 s each on 16 vCPUs (Intel Xeon).", "melt and quench of the insulator on the channel with PET-MAD, 10 runs (290 atoms): 942 to 1,781 s each on 16 vCPUs (AMD EPYC, Intel Xeon).", "r²SCAN relaxation of the stack in our DFT code, 10 runs (386 atoms): 286 to 1,109 s each on 16 vCPUs (Intel Xeon)."]}